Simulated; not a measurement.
{"formula": "Li3HoSb2", "space_group": "P-3m1", "property": "point defect", "of": {"defect": "interstitial Li"}, "method": {"name": "r²SCAN supercell at one k-point, searched from several starting structures in PBEsol, corrected for its size, and set against HSE06's band edges", "program": "VASP 6.6.1, with our DFT code for the band edges and the permittivity, and pydefect 0.10.1 for the correction", "known_error": "This sort of defect wasn't checked systematically, but donors' levels deeper than 0.1 eV were 0.4 eV from measured ones on average, and anion vacancies' 0.6 eV; formation energies were 0.5 eV off for Schottky and Frenkel pairs, nearly all in halides, and a like calculation of neutral oxygen vacancies was 0.8 eV off; those tests had no host whose gap r²SCAN closes."}, "notes": ["The remaining notes are on the crystal's structure and ground state.", "Ho is calculated as trivalent, with its 4f electrons held in the core, so their moment and levels are left out. Its PAW file is pslibrary's, regenerated with an added f projector that was set by agreement with VASP.", "The ground state's values with spin–orbit coupling are our DFT code's without it, plus the changes that VASP finds in r²SCAN, since our DFT code can't add it with our PAW files that hold 4f electrons in the core."], "caution": "Some of these results are doubtful; see the notes after them.", "structure": {"cell": {"a": 4.519, "c": 7.15}, "sites": [["Li", "1a", 0, 0, 0], ["Li", "2d", "1/3", "2/3", 0.1478], ["Ho", "1b", 0, 0, 0.5], ["Sb", "2d", "1/3", "2/3", 0.7469]], "relaxed_in": "r²SCAN", "starting_structure": "a calculated one from the Materials Project"}, "values": {"host_band_gap_eV": 0.14, "stable_charges": [1, 0], "transition_levels": [{"charges": "+1/0", "above_valence_band_eV": 0.13, "below_conduction_band_eV": 0.01, "kind": "shallow donor"}], "formation_energy_with_fermi_level_at_valence_band_top_eV": {"+1": 0.66, "0": 0.79}, "formation_energy_with_fermi_level_in_mid_gap_eV": 0.73, "growth_for_these_energies": {"favours_the_defect": "most", "chemical_potentials_from_elements_at_0_K_eV": {"Li": -0.12}, "in_equilibrium_with": ["solid Li₃Sb from the Materials Project", "solid LiHoSb (structure by analogy)"]}, "opposite_growth": {"chemical_potentials_from_elements_at_0_K_eV": {"Li": -1.01}, "in_equilibrium_with": ["elemental Sb", "solid HoSb from the Materials Project"], "adds_to_formation_energy_eV": 0.89}}, "ground_state": {"method": "r²SCAN", "program": "our DFT code", "energy_above_hull_meV_per_atom": 0, "magnetic_order_without_4f_moments": "none"}, "notes_on_the_results": {"notes": ["Charges from +1 to −1 were calculated, in a supercell of 54 atoms whose images lie 10.6 Å apart. There, at one mean-value k-point, away from Γ, VASP relaxed six defect structures with PBEsol, and then, with r²SCAN, the best at each charge that the defect held. A relaxation stops, often at its first step in the second functional, once it is predicted to gain under 4 meV more in the first or 8 meV in the second, and that gain is counted. One that runs out of steps may have up to 50 meV left. The size correction (after Kumagai and Oba) uses a static permittivity of 24 to 27 by axis, from our DFT code's perturbation theory with r²SCAN. That functional gives this crystal next to no gap, so the permittivity is a rough one, from a coarse k-mesh that avoids the points of high symmetry.", "Aligned by the mean electrostatic potential, HSE06's valence-band top lies 0.13 eV below r²SCAN's, and its conduction-band bottom 0.01 eV below r²SCAN's, whose gap is 0.02 eV with the supercell's settings. Since its bands meet or nearly do, r²SCAN's edges needn't be the same states as HSE06's, so whatever rests on them is rough. Spin–orbit coupling is left out, and may narrow that gap by up to a few tenths of an eV. The 4f electrons of Ho are held in the core, so any band edge, level or trapping that they would bring is left out. Unless it is said below, a deep level stays put while those edges move, so its depth changes by that edge's shift.", "The level (+1/0) is shallow: no deeper state of its electron was found by a search that began in PBEsol, and a hydrogen-like model with a calculated band mass of 0.32 free-electron masses binds it by under 0.01 eV.", "At a charge of +1, it has 1 Li at 2.26 Å, 4 Sb at 2.60 to 2.74 Å and 3 Ho at 2.90 Å.", "From its element at 0 K, whatever else that would form, it costs 0.12 eV less.", "Only its likeliest places were calculated, so a lower one may have been missed. With so narrow a gap in r²SCAN the bands are far from parabolic, so the band mass is rough, and so is a shallow level's depth. Only the nearest neighbours are listed, so longer bonds may be left out.", "The remaining notes are on the crystal's structure and ground state.", "The ground state's bands, in r²SCAN, touch or overlap only slightly, and that functional can close a real gap."]}, "run_times": {"this_property": ["Our DFT code, r²SCAN single point, 2 runs (6 atoms): 8 s (100 k-points) and 14 s (384 k-points) on 4 vCPUs (Intel Xeon).", "Our DFT code, HSE06 single point with band energies (6 atoms, 144 k-points, bands at 3 k-points): 39 s on 16 vCPUs (Intel Xeon).", "Our DFT code, r²SCAN single point with band energies (6 atoms, 196 k-points, bands at 4 k-points): 10 s on 4 vCPUs (Intel Xeon).", "Our DFT code, r²SCAN DFPT permittivity and Born charges with their ground state (6 atoms, 75 k-points): 3.1 min on 4 vCPUs (Intel Xeon).", "Our DFT code, r²SCAN DFPT Γ-point phonons with their ground state (6 atoms, 75 k-points): 7.6 min on 4 vCPUs (Intel Xeon).", "pydefect, finite-size charge corrections, 6 runs: 2 s each on 4 vCPUs (Intel Xeon), summing to 12 s.", "Its runs, timed or not, include those on the perfect crystal, and any on an element, but not those behind its hull of competing phases."]}}